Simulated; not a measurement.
{"formula": "CaAlTaO5", "space_group": "C2/c", "property": "lattice thermal conductivity", "of": {"temperature_K": 300}, "method": {"name": "harmonic phonons by finite displacements in r²SCAN", "program": "Our DFT code for the forces and phonopy 4.13 for the interpolation, with our own scripts for the force constants and sums", "known_error": "In our tests of r²SCAN, 11 of 136 crystals with a measured structure had an imaginary mode, and in 7 crystals whose lowest mode was at 20i to 73i cm⁻¹, VASP's lay within 9 cm⁻¹ of it."}, "notes": ["Wavevectors q are in the reciprocal axes of the conventional cell. After ≡ comes the shortest equivalent one.", "The values leave out spin–orbit coupling.", "The remaining notes are on the crystal's structure and ground state.", "In a wide-gap oxide of Ti, V, Nb, Ta, Mo or W, the gap in r²SCAN is typically 0 to 15% below the measured edge of absorption, by our tests."], "structure": {"cell": {"a": 6.719, "b": 8.939, "c": 7.368, "beta": 114.4}, "sites": [["Ca", "4e", 0, 0.3325, 0.25], ["Al", "4e", 0, 0.6835, 0.25], ["Ta", "4a", 0, 0, 0], ["O", "4e", 0, 0.0744, 0.25], ["O", "8f", 0.1037, 0.2038, 0.6128], ["O", "8f", 0.1913, 0.4419, 0.9127]], "relaxed_in": "r²SCAN", "starting_structure": "a calculated one from the Materials Project"}, "values": {"conductivity_W_per_m_K": null}, "ground_state": {"method": "r²SCAN", "program": "our DFT code", "energy_above_hull_meV_per_atom": 7, "magnetic_order": "none"}, "notes_on_the_results": {"notes": ["No conductivity was calculated, since the Boltzmann equation needs every phonon to be real.", "There are imaginary modes at 1 of the 6 wavevectors that were calculated. The lowest calculated mode is 15i cm⁻¹ at the zone-boundary point q = (1, 0, 0) ≡ (0, 1, 0). It has 62% of its kinetic energy on Ca and 29% on Ta. Ca moves furthest. So the crystal would probably distort at 0 K, unless zero-point motion prevents it. Heat can make such a structure stable, which harmonic phonons can't show. The interpolation between the waves goes down to 35i cm⁻¹, which may be its own error."]}, "run_times": {"this_property": ["Our DFT code, r²SCAN single point, 31 runs (16 atoms, 4×4×4 k-mesh): 13 to 20 s each on 4 vCPUs (AMD EPYC), summing to 9.2 min.", "Our DFT code, r²SCAN single point, 91 runs (32 atoms, 32 k-points): 8 to 18 s each on 16 vCPUs (AMD EPYC), summing to 18 min.", "Our DFT code, r²SCAN DFPT permittivity and Born charges with their ground state (16 atoms, 48 k-points, further k-points of its own for the field's response): 12 s on 16 vCPUs (AMD EPYC).", "phonopy, phonon spectrum and thermal properties from given force constants (16 atoms): 11 s on 4 vCPUs (Intel Xeon).", "phonopy, phonon density of states from given force constants (16 atoms): 5 s on 4 vCPUs (Intel Xeon).", "Together these used 5.6 vCPU-hours."]}}